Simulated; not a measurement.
{"formula": "CaHfTiIr2", "space_group": "I-4m2", "property": "Bader charges", "method": {"name": "r²SCAN, with Bader's analysis of the density", "program": "our DFT code", "known_error": "In our tests on over 100 crystals, our DFT code's and VASP's mean charges of an element differed by 0.01 e in the median, and by about 0.3 e at most, in perchlorates, where our DFT code's match a calculation with all the electrons."}, "notes": ["A Bader charge is not an oxidation state: in a salt it's usually smaller, and in an alloy it also counts how the atoms share the space.", "Our own script averages the atoms' charges, and gives any maximum of the density on a bond between two like atoms of a non-metal or metalloid to those atoms.", "Electrons between the atoms, as in an electride, count as an atom's unless the density has a maximum there.", "The values leave out spin–orbit coupling."], "values": {"mean_charges_e": {"Ca": 1.42, "Hf": 1.48, "Ti": 1.37, "Ir": -2.13}, "mean_basin_volumes_Å3": {"Ca": 14.0, "Hf": 15.2, "Ti": 11.4, "Ir": 31.4}}, "structure": {"cell": {"a": 4.332, "c": 11.029}, "sites": [["Ca", "2a", 0, 0, 0], ["Hf", "2c", 0, 0.5, 0.25], ["Ti", "2d", 0, 0.5, 0.75], ["Ir", "4e", 0, 0, 0.3826]], "relaxed_in": "r²SCAN", "starting_structure": "a calculated one from the Alexandria database"}, "ground_state": {"method": "r²SCAN", "program": "our DFT code", "energy_above_hull_meV_per_atom": 30, "magnetic_order": "none"}, "run_times": {"this_property": ["Our DFT code, r²SCAN single point with Bader charges (5 atoms, 864 k-points): 27 s on 4 vCPUs (AMD EPYC)."]}}